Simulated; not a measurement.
{"formula": "MnCoGe", "space_group": "Pnma", "property": "core-level shift in X-ray photoemission", "of": {"line": "Ge 3d", "reference": "germanium, in space group 227"}, "method": {"name": "r²SCAN without spin–orbit coupling, with a core electron lifted to the Fermi level on one atom in a supercell of 48 atoms, and the valence electrons relaxed (ΔSCF). Our own script subtracts the reference crystal's result", "program": "VASP 6.6.1, with our DFT code and pydefect 0.10.1 for a charged supercell's images", "known_error": "Our only tests on magnets were ten lines of Fe, Co, Ni, NiO, Co₃Sn₂S₂, CuBi₂O₄ and VN (to which r²SCAN gives moments), of which divalent Cu's lay 1.5 eV below the measured one, and the others from 0.7 below to 0.4 above, while in ionic oxides without moments most lines were about 1 eV too high."}, "notes": ["The reference is counted from its valence band's top, so the shift is higher than it would be from its Fermi level, by up to its gap. The reference's hole is corrected for its periodic images, and that is subtracted with it.", "A positive shift is a higher binding energy than the reference's. The initial-state part is from the level's depth in the ground state, and the screening part is positive where the hole is screened less well than in the reference. Satellites, vibrations and surfaces are left out.", "The level's depth is from the crystal's own cell, and the screening part from two runs of the supercell with the same settings, with the hole and without. There the hole's atom is a species of its own, and the others may have softer PAW files.", "The reference was calculated at its measured structure.", "The remaining notes are on the crystal's structure and ground state.", "A real form can lie above another if it is made at high pressure or temperature. DFT can also misrank two forms, as r²SCAN puts rutile above anatase, and hcp Co above bcc.", "r²SCAN puts the magnetic metals Cr, Fe and Co too low in energy beside many of their compounds, so one that has been made can seem unstable, most of all where that element is among its competing phases.", "r²SCAN can give a metal moments that are too large, or that the real one lacks, and can choose the wrong order.", "r²SCAN's large moments on Mn made several metals' volumes over 5% too large in our tests."], "structure": {"cell": {"a": 5.903, "b": 3.827, "c": 6.891}, "sites": [["Mn", "4c", 0.0148, 0.25, 0.194], ["Co", "4c", 0.161, 0.25, 0.558], ["Ge", "4c", 0.2707, 0.25, 0.882]], "relaxed_in": "r²SCAN", "starting_structure": "a calculated one from the Materials Project"}, "values": {"binding_energy_from_the_fermi_level_eV": 28.49, "binding_energy_shift_eV": -0.87, "initial_state_part_eV": -0.58, "screening_part_eV": -0.29, "counted_from": "the Fermi level", "reference_counted_from": "the valence band's top"}, "ground_state": {"method": "r²SCAN", "program": "our DFT code", "energy_above_hull_meV_per_atom": 21, "magnetic_order": "ferromagnetic"}, "notes_on_the_results": {"notes": ["The spins were started in the crystal's ferromagnetic order. The reference, germanium, is calculated with no moments allowed, so any shift includes what the moments themselves do.", "The remaining notes are on the crystal's structure and ground state.", "The crystal lies 21 meV per atom above another structure of this formula, one built by analogy with a form of MnRhGe, in space group Ima2."]}, "run_times": {"this_property": ["Our DFT code, r²SCAN DFPT permittivity and Born charges with their ground state (2 atoms, 9×9×9 k-mesh, 12×12×12 non-uniform k-mesh for the field's response in a reduced basis): 34 s on 4 vCPUs (Intel Xeon).", "pydefect, image-charge correction: 2 s on 4 vCPUs (AMD EPYC).", "Its runs, timed or not, include those on its reference."]}}